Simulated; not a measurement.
{"formula": "NdFe4B4", "space_group": "P4_2/n", "property": "altermagnetism and spin splitting", "method": {"name": "r²SCAN", "program": "our DFT code", "known_error": "Its classing of a given order agreed with a second analysis for all 137 antiferromagnets in our tests, so it is as sure as the calculated order and structure."}, "notes": ["The class leaves out the moments of the 4f electrons that are held in the core, and so holds only while those have no order of their own.", "The remaining notes are on the crystal's structure and ground state.", "Nd is calculated as trivalent, with its 4f electrons held in the core, so their moment and levels are left out. Its PAW file is pslibrary's, regenerated with an added f projector that was set by agreement with VASP.", "r²SCAN puts the magnetic metals Cr, Fe and Co too low in energy beside many of their compounds, so one that has been made can seem unstable, most of all where that element is among its competing phases.", "r²SCAN can give a metal moments that are too large, or that the real one lacks, and can choose the wrong order."], "values": {"is_altermagnet_without_4f_moments": false, "largest_spin_moment_within_a_sphere_without_4f_moments_μB": 1.82, "best_other_order_less_best_altermagnet_meV_per_magnetic_atom": -81}, "structure": {"origin_choice": 2, "cell": {"a": 7.112, "c": 3.865}, "sites": [["Nd", "2a", 0.25, 0.25, 0.25], ["Fe", "8g", 0.1154, 0.6332, 0.1352], ["B", "8g", 0.0508, 0.9175, 0.1392]], "relaxed_in": "r²SCAN", "starting_structure": "a calculated one from the Materials Project"}, "ground_state": {"method": "r²SCAN", "program": "our DFT code", "energy_above_hull_meV_per_atom": 87, "magnetic_order_without_4f_moments": "antiferromagnetic"}, "notes_on_the_results": {"notes": ["In the calculated order, spins are opposed in all of the Fe–Fe pairs at 2.54 Å and in half at 2.64 Å. The real crystal's pattern can be another.", "It isn't an altermagnet, since a translation takes one spin's atoms to the other's, which makes the two spins' bands the same at every k-point. Of the orders that were searched, the best altermagnet lies 81 meV per Fe higher. That compares the best order of each sort on the structure and k-points of the search's rougher runs, and so leaves out what each gains by relaxing.", "The remaining notes are on the crystal's structure and ground state.", "Such an estimate is often off by about 30 meV per atom. The estimate rests on a structure that a learned potential relaxed, and DFT didn't."]}}